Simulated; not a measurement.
{"formula": "HfZrTiNi3PdAs4", "space_group": "Pm", "property": "electric field gradients and quadrupole couplings", "method": {"name": "r²SCAN", "program": "our DFT code", "known_error": "In our tests on 74 crystals, 83 quadrupole couplings of various elements lay typically 10% from the measured ones, and within 25% four times in five, though small ones can be far off."}, "notes": ["The gradients are for atoms at rest. Vzz is the tensor's principal value of largest size. A coupling is the size of eQVzz/h, for the isotope's tabulated quadrupole moment Q (Stone, IAEA, INDC(NDS)-0833, 2021). A site's number counts its element's sites in the structure's order.", "Spin–orbit coupling is left out, which can move the gradients at and beside Hf. In our tests it moved some heavy elements' by next to nothing, and Bi's in Bi₂Se₃ by over half."], "caution": "Some of these results are doubtful; see the notes after them.", "structure": {"cell": {"a": 6.426, "b": 3.807, "c": 7.204, "beta": 91.31}, "sites": [["Hf", "1a", 0, 0, 0], ["Zr", "1b", 0.4521, 0.5, 0.5198], ["Ti", "1b", 0.941, 0.5, 0.3751], ["Ni", "1a", 0.1117, 0, 0.6338], ["Ni", "1b", 0.3192, 0.5, 0.1404], ["Ni", "1b", 0.8624, 0.5, 0.7436], ["Pd", "1a", 0.6181, 0, 0.2455], ["As", "1a", 0.2195, 0, 0.3216], ["As", "1a", 0.7436, 0, 0.5867], ["As", "1b", 0.2367, 0.5, 0.8215], ["As", "1b", 0.7091, 0.5, 0.0456]], "relaxed_in": "r²SCAN", "starting_structure": "a calculated one from the Open Quantum Materials Database"}, "values": {"sites": {"Hf": {"Vzz_1e21_V_per_m2": 12.6, "asymmetry": 0.87, "isotope": "177Hf", "quadrupole_coupling_size_MHz": 1024, "highest_NQR_line_MHz": 202}, "Zr": {"Vzz_1e21_V_per_m2": -3.81, "asymmetry": 0.35, "isotope": "91Zr", "quadrupole_coupling_size_MHz": 16.2, "highest_NQR_line_MHz": 4.75}, "Ti": {"Vzz_1e21_V_per_m2": -2.22, "asymmetry": 0.09, "isotope": "49Ti", "quadrupole_coupling_size_MHz": 13.2, "highest_NQR_line_MHz": 2.83}, "Ni1": {"Vzz_1e21_V_per_m2": 3.66, "asymmetry": 0.21, "isotope": "61Ni", "quadrupole_coupling_size_MHz": 14.3, "highest_NQR_line_MHz": 7.22}, "Ni2": {"Vzz_1e21_V_per_m2": -1.03, "asymmetry": 0.23, "isotope": "61Ni", "quadrupole_coupling_size_MHz": 4.05, "highest_NQR_line_MHz": 2.04}, "Ni3": {"Vzz_1e21_V_per_m2": -1.5, "asymmetry": 0.85, "isotope": "61Ni", "quadrupole_coupling_size_MHz": 5.87, "highest_NQR_line_MHz": 3.27}, "Pd": {"Vzz_1e21_V_per_m2": null}, "As1": {"Vzz_1e21_V_per_m2": 5.17, "asymmetry": 0.55, "Vzz_axis": "at 31° to its shortest bond (to Ni)", "isotope": "75As", "quadrupole_coupling_size_MHz": 38.9, "highest_NQR_line_MHz": 20.4}, "As2": {"Vzz_1e21_V_per_m2": 11.5, "asymmetry": 0.1, "Vzz_axis": "towards a neighbouring Pd", "isotope": "75As", "quadrupole_coupling_size_MHz": 86.7, "highest_NQR_line_MHz": 43.4}, "As3": {"Vzz_1e21_V_per_m2": -14.3, "asymmetry": 0.51, "Vzz_axis": "towards a neighbouring Zr", "isotope": "75As", "quadrupole_coupling_size_MHz": 108, "highest_NQR_line_MHz": 56.0}, "As4": {"Vzz_1e21_V_per_m2": -4.85, "asymmetry": 0.54, "Vzz_axis": "along b", "isotope": "75As", "quadrupole_coupling_size_MHz": 36.4, "highest_NQR_line_MHz": 19.1}}}, "ground_state": {"method": "r²SCAN", "program": "our DFT code", "energy_above_hull_meV_per_atom": 33, "magnetic_order": "none"}, "notes_on_the_results": {"notes": ["In 10²¹ V/m², Vzz comes out as +2.79 (asymmetry 0.14) at Pd. That isn't given as a value, since it's what is left of large parts that cancel, on which our codes have disagreed.", "By Löwdin's projections, As1's p orbital along the axis of Vzz holds 1.31 electrons, and the two across it 1.33 each on average; As2's p orbital along the axis of Vzz holds 1.23 electrons, and the two across it 1.34 each on average; As3's p orbital along the axis of Vzz holds 1.36 electrons, and the two across it 1.25 each on average. These counts move charge from anions to cations, so they compare only between sites with like neighbours, and to about 0.03 electron. In our tests an imbalance of under 0.2 electron followed the gradient poorly.", "The gradient at Ni1, Ni2 and Ni3 is less sure than the known error says. In our repeats of gradients over 0.3 × 10²¹ V/m² that passed our other checks, our DFT code's and VASP's sizes differed by over a quarter at 17 of 48 sites of Ni and 12 of 44 of Ir, against 4% of all others.", "At Hf, Zr, Ti, Ni1, Ni2 and Ni3, a coarser mesh of k-points may change the gradient by up to a quarter, or by 0.04 × 10²¹ V/m² where it is small.", "Where the asymmetry is near 1, Vzz's sign and axis say little."]}, "run_times": {"this_property": ["Our DFT code, r²SCAN single point with electric field gradients, 2 runs (11 atoms): 42 s (504 k-points) and 87 s (1,092 k-points) on 16 vCPUs (Intel Xeon).", "Our DFT code, r²SCAN single point (11 atoms, 504 k-points): 80 s on 16 vCPUs (Intel Xeon).", "Together these used 56 vCPU-minutes."]}}